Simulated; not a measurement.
{"formula": "Ba3V2O8", "space_group": "R-3m", "property": "quasiparticle band gap", "method": {"name": "G₀W₀ from r²SCAN with the DFT code's correction for the incomplete basis, without phonons or spin–orbit coupling, but for the values that name the coupling", "program": "The DFT code, with the basis correction from", "known_error": "In our tests on 28 compounds of Ti, V or Cr, G₀W₀ from r²SCAN with the basis correction and the self-energy's diagonal alone missed 9 measured band gaps by 0.3 eV on average (by 6% in the median) and by 0.9 at worst, and was too wide in 7 and too narrow in 2. It lay from 0.27 eV below to 2.61 eV above the 19 measured optical gaps, which excitons can lower, and differed from them by 32% in the median. Spin–orbit coupling was included in 24 of those tests."}, "notes": ["For the gap with spin–orbit coupling, each band edge is moved as the coupling moves it in r²SCAN.", "Excitons absorb light below this gap: by some tens of meV in a covalent semiconductor, by up to several tenths of an eV in an oxide, and by 1 to 4 eV where molecular ions or separate groups, such as NO₂⁻ or VO₄³⁻, hold them.", "Coordinates of k are in the reciprocal axes of the conventional cell."], "values": {"band_gap_eV": 5.93, "gap_type": "indirect", "valence_top_at": "zone-boundary point k = (0, 0, 1.5)", "conduction_bottom_at": "zone-boundary point k = (0.5, 0, 0.5)", "least_direct_gap_eV": 6.12, "least_direct_gap_at": "zone-boundary point k = (0.5, 0, 0.5)", "numerical_error_eV": 0.25, "quasiparticle_weight_at_valence_top": 0.75, "quasiparticle_weight_at_conduction_bottom": 0.76, "gap_between_the_same_states_in_r²SCAN_eV": 4.19, "gap_between_the_same_states_with_bare_exchange_eV": 16.3, "band_gap_with_spin_orbit_eV": 5.92, "least_direct_gap_with_spin_orbit_eV": 6.12}, "measured": ["Measured: band gap 3.8 eV (powder, diffuse reflectance).", "Measured: band gap 3.57 eV (powder, UV-vis diffuse reflectance).", "Measured: optical gap 4.0 eV (rhombohedral, fundamental absorption boundary, optical absorption).", "Measured: optical gap 3.57 eV (powder, diffuse reflectance edge)."], "structure": {"cell": {"a": 5.79, "c": 21.345}, "sites": [["Ba", "3a", 0, 0, 0], ["Ba", "6c", 0, 0, 0.2051], ["V", "6c", 0, 0, 0.4072], ["O", "6c", 0, 0, 0.3277], ["O", "18h", 0.161, 0.839, 0.5657]], "relaxed_in": "r²SCAN", "starting_structure": "a measured one from the Crystallography Open Database"}, "ground_state": {"method": "r²SCAN", "program": "dft", "energy_above_hull_meV_per_atom": 0, "band_gap_eV": 4.19, "magnetic_order": "none"}, "notes_on_the_results": {"notes": ["On 32 k-points, with the screening and the empty bands cut off at 100 eV, G₀W₀'s gap is an unconverged 6.26 eV between the final edge states. Extrapolating the mesh, from 16 and 32 points, changes that by 0.00 eV. The DFT code's own correction for the incomplete basis, taken from two further runs on that finer mesh, one without it and one with it and with the program's own choice of bands and screening cutoff, changes it by −0.32 eV. The numerical error is about ±0.25 eV, mostly from the basis. The basis's share of that error isn't measured for this crystal, but is taken as 40% of the correction, and at least 0.25 eV.", "The compact d levels of V converge very slowly with the basis in GW, so where they form a band edge, the gap rests on the DFT code's correction for that basis, and may be off by a few tenths of an eV. Its accuracy isn't established for V, where the error may be larger.", "Spin–orbit coupling changes r²SCAN's gap by under 0.02 eV.", "As is usual, this G₀W₀ takes only the self-energy's diagonal, and linearises the quasiparticle equation. The weights Z are from the runs without the basis correction.", "The DFT code gives the quasiparticle levels and their correction for the basis, and our own scripts extrapolate them in k-points and interpolate them onto a denser mesh of k-points."]}, "run_times": {"this_property": ["G₀W₀@r²SCAN quasiparticle energies with their ground state, 2 runs (13 atoms, 521 bands, 100 eV screening cutoff): 95 s (16 k-points) and 4.5 min (32 k-points) on 4 vCPUs (AMD EPYC).", "r²SCAN single point with band energies (13 atoms, 4×4×4 k-mesh, bands at 4 k-points): 4 s on 4 vCPUs (AMD EPYC).", "G₀W₀@r²SCAN quasiparticle energies without the basis correction, with their ground state (13 atoms, 32 k-points, 521 bands, 100 eV screening cutoff): 36 s on 4 vCPUs (AMD EPYC).", "G₀W₀@r²SCAN quasiparticle energies with the basis correction, with their ground state (13 atoms, 32 k-points, 340 bands, 100 eV screening cutoff): 35 s on 4 vCPUs (AMD EPYC).", "r²SCAN+SOC single point with band energies (13 atoms, 4×4×4 k-mesh, with a search for the band edges): 62 s on 16 vCPUs (Intel Xeon).", "Together these used 46 vCPU-minutes."]}}